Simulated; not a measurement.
{"formula": "MgRu2B2", "space_group": "P4/mbm", "property": "electric field gradients and quadrupole couplings", "method": {"name": "r²SCAN", "program": "dft", "known_error": "In our tests on 74 crystals, 83 quadrupole couplings of various elements lay typically 10% from the measured ones, and within 25% four times in five, though small ones can be far off."}, "notes": ["The gradients are for atoms at rest. Vzz is the tensor's principal value of largest size. A coupling is the size of eQVzz/h, for the isotope's tabulated quadrupole moment Q (Stone, IAEA, INDC(NDS)-0833, 2021)."], "caution": "Some of these results are doubtful; see the notes after them.", "structure": {"cell": {"a": 6.073, "c": 2.869}, "sites": [["Mg", "2a", 0, 0, 0], ["Ru", "4h", 0.1607, 0.6607, 0.5], ["B", "4g", 0.382, 0.882, 0]], "relaxed_in": "r²SCAN", "starting_structure": "a calculated one from the Alexandria database"}, "values": {"sites": {"Mg": {"Vzz_1e21_V_per_m2": 0.08, "asymmetry": 0.0, "isotope": "25Mg", "quadrupole_coupling_size_MHz": 0.362, "highest_NQR_line_MHz": 0.109}, "Ru": {"Vzz_1e21_V_per_m2": 3.96, "asymmetry": 0.09, "isotope": "101Ru", "quadrupole_coupling_size_MHz": 44.1, "highest_NQR_line_MHz": 13.2}, "B": {"Vzz_1e21_V_per_m2": 0.21, "asymmetry": 0.92, "Vzz_axis": "at right angles to c (towards a neighbouring B)", "isotope": "11B", "quadrupole_coupling_size_MHz": 0.203, "highest_NQR_line_MHz": 0.115}}}, "ground_state": {"method": "r²SCAN", "program": "dft", "energy_above_hull_meV_per_atom": 94, "magnetic_order": "none"}, "notes_on_the_results": {"notes": ["By Löwdin's projections, B's p orbital along the axis of Vzz holds 0.86 electrons, and the two across it 0.89 each on average. These counts move charge from anions to cations, so they compare only between sites with like neighbours, and to about 0.03 electron. In our tests an imbalance of under 0.2 electron followed the gradient poorly.", "At Mg and Ru, a coarser mesh of k-points may change the gradient by up to a quarter, or by 0.04 × 10²¹ V/m² where it is small.", "Where the asymmetry is near 1, Vzz's sign and axis say little."]}, "run_times": {"this_property": ["r²SCAN single point with electric field gradients (10 atoms, 3,872 k-points): 9 s on 16 vCPUs (AMD EPYC).", "r²SCAN single point with electric field gradients (10 atoms, 1,782 k-points): 28 s on 4 vCPUs (Intel Xeon).", "r²SCAN single point (10 atoms, 792 k-points): 20 s on 4 vCPUs (Intel Xeon).", "Together these used 5.6 vCPU-minutes."]}}